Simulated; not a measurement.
{"formula": "Cs2PbGeO4", "space_group": "Pmmn", "property": "electric field gradients and quadrupole couplings", "method": {"name": "r²SCAN", "program": "dft", "known_error": "In our tests on 74 crystals, 83 quadrupole couplings of various elements lay typically 10% from the measured ones, and within 25% four times in five, though small ones can be far off."}, "notes": ["The gradients are for atoms at rest. Vzz is the tensor's principal value of largest size. A coupling is the size of eQVzz/h, for the isotope's tabulated quadrupole moment Q (Stone, IAEA, INDC(NDS)-0833, 2021). A site's number counts its element's sites in the structure's order.", "Spin–orbit coupling is left out, which can move the gradients at and beside Pb. In our tests it moved some heavy elements' by next to nothing, and Bi's in Bi₂Se₃ by over half.", "We haven't compared a gradient at Pb with measurement, so the known error doesn't cover it.", "The remaining notes are on the crystal's structure and ground state.", "The gap in r²SCAN is typically 20 to 30% too narrow, by our tests.", "With spin–orbit coupling a gap in r²SCAN is usually too narrow, so it needn't be nearer the real one than the gap without."], "caution": "Some of these results are doubtful; see the notes after them.", "structure": {"origin_choice": 2, "cell": {"a": 6.18, "b": 8.055, "c": 6.888}, "sites": [["Cs", "4e", 0.25, 0.0099, 0.221], ["Pb", "2a", 0.25, 0.25, 0.7158], ["Ge", "2b", 0.25, 0.75, 0.6473], ["O", "4e", 0.25, 0.5654, 0.7806], ["O", "4f", 0.5151, 0.25, 0.5057]], "relaxed_in": "r²SCAN", "starting_structure": "a calculated one from the Alexandria database"}, "values": {"sites": {"Cs": {"Vzz_1e21_V_per_m2": 13.0, "asymmetry": 0.32, "isotope": "133Cs", "quadrupole_coupling_size_MHz": 1.08, "highest_NQR_line_MHz": 0.228}, "Pb": {"Vzz_1e21_V_per_m2": -22.4, "asymmetry": 0.97}, "Ge": {"Vzz_1e21_V_per_m2": -7.83, "asymmetry": 0.4, "isotope": "73Ge", "quadrupole_coupling_size_MHz": 37.1, "highest_NQR_line_MHz": 6.1}, "O1": {"Vzz_1e21_V_per_m2": 9.59, "asymmetry": 0.24, "Vzz_axis": "towards a neighbouring Ge", "isotope": "17O", "quadrupole_coupling_size_MHz": 5.94, "highest_NQR_line_MHz": 1.76}, "O2": {"Vzz_1e21_V_per_m2": 11.7, "asymmetry": 0.15, "Vzz_axis": "towards a neighbouring Ge", "isotope": "17O", "quadrupole_coupling_size_MHz": 7.25, "highest_NQR_line_MHz": 2.17}}}, "ground_state": {"method": "r²SCAN", "program": "dft", "energy_above_hull_meV_per_atom": 39, "magnetic_order": "none"}, "notes_on_the_results": {"notes": ["By Löwdin's projections, O1's p orbital along the axis of Vzz holds 1.51 electrons, and the two across it 1.75 each on average; O2's p orbital along the axis of Vzz holds 1.48 electrons, and the two across it 1.78 each on average. These counts move charge from anions to cations, so they compare only between sites with like neighbours, and to about 0.03 electron. In our tests such counts followed large changes of a gradient, but not always those of about 10%.", "Where the asymmetry is near 1, Vzz's sign and axis say little."]}, "run_times": {"this_property": ["r²SCAN single point with electric field gradients (16 atoms, 120 k-points): 32 s on 4 vCPUs (Intel Xeon).", "r²SCAN single point (16 atoms, 120 k-points): 39 s on 4 vCPUs (Intel Xeon).", "Together these used 4.7 vCPU-minutes."]}}